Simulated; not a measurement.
{"formula": "HfZr3O8", "space_group": "P1", "property": "Seebeck coefficient against doping and temperature", "of": {"carriers": "electrons"}, "method": {"name": "Boltzmann equation at a constant relaxation time, on HSE06's bands with spin–orbit coupling, as our own script fitted them to its levels and r²SCAN's", "program": "The DFT code and BoltzTraP2 26.3.1"}, "notes": ["BoltzTraP2 interpolated the bands from 425 k-points that symmetry leaves distinct, and misses further points near the edges by about 1 meV.", "Each mass is that of one parabolic band with as many electrons and the same conductivity or Seebeck coefficient.", "The values without an axis are for grains of all orientations side by side. In so low a symmetry the axes are the conductivity's principal ones, which are found anew at each doping and temperature.", "While one sign of carrier conducts, the coefficient depends on how the relaxation time changes with energy, and not on its length. The second set of values has scattering in proportion to the density of states, which in doped crystals missed measurements by more, nearly always falling short, and sometimes had the wrong sign.", "Doping only moves the Fermi level in the static crystal's bands, which is crude at 10²¹ per cm³. Phonon drag and polarons are left out, and whether the crystal can be so doped or so heated isn't calculated.", "The remaining notes are on the crystal's structure and ground state.", "The gap in r²SCAN is typically 20 to 30% too narrow, by our tests."], "caution": "Some of these results are doubtful; see the notes after them.", "values": {"net_doping_per_cm3": [1e+18, 1e+19, 1e+20, 1e+21], "seebeck_coefficient_microvolt_per_K": {"300 K": [-688, -490, -298, -135], "600 K": [-792, -594, -396, -208], "900 K": [-839, -641, -443, -248]}, "seebeck_coefficient_with_scattering_by_density_of_states_microvolt_per_K": {"300 K": [-578, -381, -198, -84], "600 K": [-718, -520, -325, -158], "900 K": [-787, -589, -392, -208]}, "seebeck_coefficient_by_axis_microvolt_per_K": {"best conducting": {"300 K": [-685, -488, -296, -137], "600 K": [-796, -598, -401, -213], "900 K": [-844, -645, -447, -252]}, "second": {"300 K": [-680, -483, -295, -149], "600 K": [-807, -609, -412, -221], "900 K": [-852, -654, -456, -259]}, "third": {"300 K": [-701, -503, -306, -110], "600 K": [-758, -560, -362, -171], "900 K": [-803, -604, -406, -213]}}, "conductivity_over_relaxation_time_1e18_per_ohm_m_s": {"300 K": [0.01, 0.1, 1.0, 8.9], "600 K": [0.0087, 0.087, 0.86, 8.2], "900 K": [0.0078, 0.078, 0.78, 7.6]}, "conductivity_over_relaxation_time_by_axis_1e18_per_ohm_m_s": {"best conducting": {"300 K": [0.014, 0.14, 1.3, 12], "600 K": [0.011, 0.11, 1.1, 11], "900 K": [0.011, 0.11, 1.0, 10]}, "second": {"300 K": [0.01, 0.1, 0.97, 9.0], "600 K": [0.0089, 0.089, 0.89, 8.9], "900 K": [0.0087, 0.087, 0.86, 8.6]}, "third": {"300 K": [0.0076, 0.076, 0.75, 6.2], "600 K": [0.0057, 0.057, 0.56, 4.8], "900 K": [0.0043, 0.043, 0.43, 3.9]}}, "fermi_level_above_the_conduction_band_bottom_eV": {"300 K": [-0.13, -0.07, -0.01, 0.07], "600 K": [-0.34, -0.22, -0.1, 0.04], "900 K": [-0.56, -0.38, -0.2, -0.01]}, "conductivity_mass_in_electron_masses": {"300 K": [2.7, 2.7, 2.8, 3.2], "600 K": [3.3, 3.3, 3.3, 3.4], "900 K": [3.6, 3.6, 3.6, 3.7]}, "seebeck_mass_in_electron_masses": {"300 K": [4.5, 4.5, 4.7, 5.2], "600 K": [5.0, 5.0, 5.1, 5.1], "900 K": [4.8, 4.8, 4.8, 4.8]}, "highest_power_factor_over_relaxation_time_1e10_W_per_m_K2_s": {"300 K": 16, "600 K": 35, "900 K": 47}, "doping_at_that_power_factor_per_cm3": {"300 K": 1e+21, "600 K": 1e+21, "900 K": 1e+21}, "seebeck_coefficient_at_that_power_factor_microvolt_per_K": {"300 K": -135, "600 K": -208, "900 K": -248}, "gap_of_these_bands_eV": 5.52}, "structure": {"cell": {"a": 5.062, "b": 5.088, "c": 5.276, "alpha": 89.92, "beta": 89.98, "gamma": 89.85}, "sites": [["Hf", "1a", 0, 0, 0], ["Zr", "1a", 0.0015, 0.4996, 0.5627], ["Zr", "1a", 0.534, 0.9992, 0.501], ["Zr", "1a", 0.5339, 0.4999, 0.0624], ["O", "1a", 0.1996, 0.8585, 0.6688], ["O", "1a", 0.2, 0.3551, 0.8999], ["O", "1a", 0.3337, 0.8597, 0.1672], ["O", "1a", 0.3392, 0.361, 0.4006], ["O", "1a", 0.732, 0.7508, 0.8025], ["O", "1a", 0.7329, 0.2495, 0.7626], ["O", "1a", 0.8059, 0.7519, 0.3005], ["O", "1a", 0.807, 0.2502, 0.261]], "relaxed_in": "r²SCAN", "starting_structure": "an ordered model of a disordered alloy, made by putting other elements into a structure from the Materials Project or the Crystallography Open Database and relaxing it with the learned potential PET-OMat"}, "ground_state": {"method": "r²SCAN", "program": "dft", "energy_above_hull_meV_per_atom": 18, "magnetic_order": "none"}, "notes_on_the_results": {"notes": ["The bands are r²SCAN's, corrected by a fit to HSE06's own levels at 49 k-points. Near the edges the fit misses a point that is left out of it by about 3 meV, on average.", "The bands have a gap of 5.52 eV, against a gap of 4.42 eV in r²SCAN with spin–orbit coupling.", "Within 0.3 eV of their bottom, the conduction bands have minima at a point near k = (−0.44, 0.37, 0.28) (2 valleys, with one spin), at a point near k = (−0.47, 0.37, 0.28) (2 valleys, with one spin, 0.03 eV higher), at the zone-boundary point k = (0.5, 0, 0) (one valley, 0.11 eV higher), at a point near k = (−0.38, 0.49, 0.13) (2 valleys, with one spin, 0.15 eV higher) and further off at other points. Here k is in the reciprocal axes of the conventional cell. Valleys with a barrier of under 15 meV between them count as one. Where the coupling parts the spins, a valley that is named for a point may lie beside it.", "The highest power factor is sought among the dopings of 10¹⁷ to 10²¹ per cm³ that give the coefficient the carriers' own sign, and leave the Fermi level within 0.5 eV of the gap. At 300, 600 and 900 K it is still rising at one of those limits."], "on_the_method": {"known_error": "In our only tests with gaps over 1 eV in r²SCAN, on three oxides and TiCoSb, whose gaps reach 2.2 eV, it fell short of all 14 measured coefficients, typically by a third."}}, "run_times": {"this_property": ["r²SCAN+SOC single point with band energies, 8 runs (12 atoms, 72 k-points): from 11 s (bands at 7 k-points) to 35 s (bands at 102 k-points) on 16 vCPUs (AMD EPYC), summing to 3.3 min.", "Gaussian-process model of a hybrid's correction to the bands, 3 runs: 4 to 6 s each on 4 vCPUs (AMD EPYC), summing to 15 s.", "HSE06+SOC single point with band energies, 2 runs (12 atoms, 36 k-points, light settings): 1.8 min (bands at 12 k-points) and 2.2 min (bands at 18 k-points) on 16 vCPUs (AMD EPYC).", "BoltzTraP2, band interpolation and Boltzmann transport (12 atoms, 26 bands, 425 irreducible k-points): 21 s on 4 vCPUs (AMD EPYC).", "BoltzTraP2, band interpolation and search for valleys (12 atoms, 26 bands, 425 irreducible k-points): 11 s on 4 vCPUs (AMD EPYC).", "Together these used 2.0 vCPU-hours."]}}